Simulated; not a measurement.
{"material": "Zr₃Si₂ on Cd₂SeTe(001)", "family": "metallic compounds on III–V and II–VI semiconductors", "design": {"semiconductor": "Cd2SeTe", "face": "(001)", "contact": "Zr3Si2"}, "name": "Zr₃Si₂ on Cd₂SeTe(001)", "semiconductor": "Cd2SeTe", "semiconductor_face": "(001)", "contact": "Zr3Si2", "contact_structure": "U₃Si₂ type", "contact_space_group": "P4/mbm", "spin": "none, so any magnetic order is left out", "terminating_element": null, "segregated_element": null, "method": "Periodic cells of alternating semiconductor and contact, each with two interfaces and its own orientation of the contact, which takes the strain. The learned potential PET-MAD chose each cell's endings and arrangement. Our DFT code then relaxed all but the semiconductor's middle in r²SCAN (with that build's own PAW datasets, at 480 eV). That build's own runs of the bulk crystals set its energies and levels against tables of the crystals' lattices, energies of formation and HSE06 band edges. Those tables and the comparison with measurements were made beforehand, with older builds of our DFT code. A barrier joins r²SCAN's Fermi level to the bulk's HSE06 band edges through the electrostatic potential in that middle, with spin–orbit coupling in the valence edge. It and the interface energy are means of the cell's two interfaces. The interface energy is against the bulk semiconductor and the strained contact, whose strain energy is the learned potential's, at the chemical potentials given, which are in the middle of any range that is left free, and against the pure element for any added atoms. That with no reservoir has each cell at the potentials that favour it least, of those that the two crystals allow with the difference between the two mixed elements held as given. A relaxation has settled once its forces are under 0.12 eV/Å and the next step promises under 0.03 eV, or once they are under 0.35 eV/Å and two steps have gained under 0.03 eV.", "check_against_measurements": {"summary": "This method failed its comparison with measurements on such contacts. Against 47 published barriers of cleanly laid contacts on III–V crystals, nearly all pure metals and two on an antimony-covered face, it was 0.30 eV off (root mean square), and 0.19 eV too low on average. The difference between two contacts on one crystal was 0.22 eV off, which is worse than the 0.17 eV of predicting none, though the difference between two semiconductors under one metal did beat that. These compounds, the ordered alloys and interface energies are unchecked. So these values are this method's, and aren't known to be a real contact's.", "properties": {}}, "notes": ["every interface is clean and at 0 K; the search lets the outer 3 to 4 Å of each crystal mix, which for a reactive metal can take up most or all of the contact, as that may be only 11 Å thick", "the search is short and can miss the lowest arrangement, and the barriers have no image lowering or band bending", "the k-mesh is shifted to leave out the zone's centre, so states at a band's very edge aren't sampled; a negative barrier means that the Fermi level lies in the band, and its size is rough", "VASP supplied the band edges' small steps from the k-mesh to the true extrema, and the spin–orbit shift", "the two mixed elements' chemical potentials differ as the energies of formation of CdSe and CdTe do, or as nearly as the contact allows", "Cd₂SeTe is an ordered crystal, which stands for the alloy with equal parts", "a parent compound's calculated gap is 0.2 to 0.4 eV too narrow, so this crystal's is probably narrower than the real alloy's", "the comparison with measurements above has no II–VI crystal; in a separate one, electron barriers on ZnS, ZnTe and CdTe were nearly 0.4 eV too low"], "caution": "Some of these results are doubtful; see the notes after them.", "electron_barrier_eV": -0.1, "hole_barrier_eV": 1.2, "hse06_band_gap_eV": 1.1, "interface_energy_J_per_m2": null, "interface_energy_with_no_reservoir_J_per_m2": null, "values_are": "means over the cells", "cells_without_a_result": 0, "barrier_standard_error_eV": 0.64, "barrier_standard_error_is": "from the difference between a cell's two interfaces", "chemical_potentials_against_the_elements_eV": {"Cd": -0.55, "Se": -0.95, "Te": -0.55, "Zr": -0.78, "Si": -1.17}, "cells": [{"contact_face": "(001)", "contact_strains_percent": [0.1, 0.1], "area_angstrom2": 101.3, "formula": "Cd39Se28Si24Te20Zr44", "electron_barrier_eV": -0.1, "hole_barrier_eV": 1.2, "interface_energy_J_per_m2": null, "rough_electron_barriers_at_the_semiconductors_upper_and_lower_faces_from_the_field_in_its_middle_eV": [-0.74, 0.54], "k_mesh": [4, 4, 1], "largest_force_eV_per_angstrom": 0.051, "relaxation_settled": true, "thickest_mixed_layer_angstrom": 0.0, "contact_atoms": 68, "contact_atoms_over_3.6_angstrom_from_the_semiconductors": 45, "structure_from_the_learned_potential": {"lattice_angstrom": [[-9.0, 4.501, 0.0], [-4.5, -9.002, 0.0], [2.004, -2.187, 39.993]], "species": ["Zr", "Zr", "Zr", "Si", "Si", "Si", "Si", "Si", "Si", "Si", "Si", "Zr", "Zr", "Zr", "Zr", "Zr", "Zr", "Zr", "Zr", "Zr", "Se", "Se", "Se", "Cd", "Se", "Se", "Se", "Cd", "Cd", "Cd", "Te", "Te", "Te", "Te", "Te", "Cd", "Cd", "Cd", "Cd", "Cd", "Se", "Se", "Se", "Se", "Se", "Cd", "Cd", "Cd", "Cd", "Cd", "Te", "Te", "Te", "Te", "Te", "Cd", "Cd", "Cd", "Cd", "Cd", "Se", "Se", "Se", "Se", "Se", "Cd", "Cd", "Cd", "Cd", "Cd", "Te", "Te", "Te", "Te", "Te", "Cd", "Cd", "Cd", "Cd", "Cd", "Se", "Se", "Se", "Se", "Se", "Cd", "Cd", "Cd", "Cd", "Cd", "Te", "Te", "Te", "Te", "Te", "Cd", "Cd", "Cd", "Cd", "Cd", "Se", "Se", "Se", "Se", "Se", "Se", "Se", "Zr", "Zr", "Zr", "Zr", "Zr", "Zr", "Zr", "Zr", "Si", "Si", "Si", "Si", "Si", "Si", "Zr", "Si", "Si", "Zr", "Zr", "Zr", "Zr", "Zr", "Zr", "Zr", "Zr", "Zr", "Zr", "Zr", "Si", "Si", "Si", "Si", "Si", "Si", "Si", "Si", "Zr", "Zr", "Zr", "Zr", "Zr", "Zr", "Zr", "Zr", "Zr", "Zr", "Zr", "Zr"], "cartesian_positions_angstrom": [[-4.277, -4.685, -17.539], [-6.524, 2.077, -17.527], [-2.028, -0.189, -17.505], [-6.505, -0.77, -17.479], [-10.427, -0.163, -17.453], [-11.04, -4.077, -17.427], [-8.217, -6.914, -17.423], [-4.306, -1.859, -17.422], [-7.142, -4.714, -17.416], [-4.246, -7.5, -17.403], [-9.349, 2.03, -17.403], [-8.782, -2.427, -17.394], [-6.158, -2.875, -15.651], [-6.114, -6.611, -15.648], [-2.472, -2.836, -15.634], [-8.413, 3.901, -15.626], [-4.641, 0.248, -15.621], [-9.29, -5.04, -15.575], [-8.252, 0.155, -15.59], [-11.39, -1.885, -15.574], [-6.538, 2.07, -14.727], [-4.412, -4.698, -14.695], [-2.028, -0.23, -14.64], [-8.629, -2.601, -13.864], [-6.248, -1.012, -13.792], [-11.336, -3.858, -13.759], [-10.218, 0.052, -13.754], [-7.696, -6.115, -13.066], [-2.17, -2.385, -11.482], [-11.447, -2.323, -11.442], [-8.56, 2.344, -11.066], [-4.77, -2.343, -10.953], [-5.08, -6.707, -10.964], [-8.784, -2.287, -10.958], [-4.862, 2.222, -10.968], [-4.458, -0.028, -9.343], [-0.047, -0.007, -9.298], [-8.878, 0.136, -9.329], [-8.986, -4.634, -9.271], [-4.538, -4.523, -9.199], [-11.276, -4.469, -7.81], [-11.192, -0.009, -7.863], [-6.795, -4.502, -7.738], [-6.702, -0.003, -7.782], [-2.268, -0.017, -7.791], [-6.75, 2.25, -6.324], [-11.251, -2.25, -6.324], [-6.75, -6.751, -6.324], [-6.75, -2.25, -6.324], [-2.25, -2.25, -6.324], [-4.5, 2.25, -4.631], [-9.0, -2.25, -4.631], [-4.5, -6.751, -4.631], [-4.5, -2.25, -4.631], [-9.0, 2.25, -4.631], [-9.0, -4.501, -2.94], [-9.0, -0.0, -2.94], [-4.5, -4.501, -2.94], [-4.5, -0.0, -2.94], [0.0, 0.0, -2.94], [-11.251, -4.501, -1.47], [-11.251, -0.0, -1.47], [-6.75, -4.501, -1.47], [-6.75, -0.0, -1.47], [-2.25, -0.0, -1.47], [-6.75, 2.25, 0.0], [-11.251, -2.25, 0.0], [-6.75, -6.751, 0.0], [-6.75, -2.25, 0.0], [-2.25, -2.25, 0.0], [-4.5, 2.25, 1.693], [-9.0, -2.25, 1.693], [-4.5, -6.751, 1.693], [-4.5, -2.25, 1.693], [-9.0, 2.25, 1.693], [-9.0, -4.501, 3.384], [-9.0, -0.0, 3.384], [-4.5, -4.501, 3.384], [-4.5, -0.0, 3.384], [0.0, 0.0, 3.384], [-11.251, -4.501, 4.854], [-11.251, -0.0, 4.854], [-6.75, -4.501, 4.854], [-6.75, -0.0, 4.854], [-2.25, -0.0, 4.854], [-6.75, 2.25, 6.324], [-11.251, -2.25, 6.324], [-6.75, -6.751, 6.324], [-6.75, -2.25, 6.324], [-2.25, -2.25, 6.324], [-4.427, 2.326, 8.142], [-9.041, -2.26, 7.935], [-4.48, -6.741, 8.094], [-4.532, -2.228, 8.127], [-8.987, 2.167, 8.095], [-3.88, 0.043, 9.635], [-4.8, -4.521, 9.757], [-13.063, -4.544, 9.62], [-8.882, -4.35, 9.798], [-9.459, -0.084, 9.704], [-1.638, 0.244, 11.291], [-10.971, -5.151, 11.324], [-2.671, -4.052, 11.312], [-8.343, -1.943, 11.444], [-6.688, -4.79, 12.209], [-4.774, -0.162, 12.272], [-8.97, 1.991, 12.405], [-2.568, -1.885, 13.209], [-13.049, -4.368, 13.276], [-9.328, -4.104, 13.275], [-7.225, -7.274, 13.316], [-6.401, -2.098, 13.336], [-9.57, -0.481, 13.348], [-6.443, 1.757, 13.342], [-4.142, -5.069, 13.361], [-5.082, -6.936, 15.056], [-4.483, -2.948, 15.066], [-9.049, -6.274, 15.073], [-7.365, -0.16, 15.094], [-1.7, -0.114, 15.109], [-11.233, -5.16, 15.116], [-11.282, -2.373, 15.157], [-2.318, -4.046, 15.149], [-8.476, -2.353, 15.147], [-4.524, -0.124, 15.143], [-6.771, -4.632, 15.144], [-9.026, 2.136, 15.197], [-13.089, -4.279, 16.978], [-6.326, -2.028, 16.952], [-9.461, -0.453, 16.983], [-7.216, -7.214, 16.948], [-6.421, 1.695, 16.954], [-4.199, -5.058, 16.964], [-2.628, -1.922, 16.97], [-9.357, -4.19, 16.987], [-11.244, -5.197, 18.838], [-4.498, -2.946, 18.829], [-7.342, -0.142, 18.83], [-5.106, -6.899, 18.829], [-2.31, -4.044, 18.836], [-9.05, -6.297, 18.832], [-1.701, -0.084, 18.833], [-8.441, -2.338, 18.831], [-4.524, -0.115, 18.83], [-11.276, -2.368, 18.845], [-9.023, 2.133, 18.834], [-6.773, -4.621, 18.82], [-13.094, -4.282, 20.702], [-6.336, -2.024, 20.686], [-9.453, -0.453, 20.693], [-7.214, -7.201, 20.697], [-6.431, 1.701, 20.706], [-4.192, -5.065, 20.696], [-2.608, -1.929, 20.686], [-9.358, -4.181, 20.692]]}, "structure_relaxed_in_r2scan": {"lattice_angstrom": [[-9.0, 4.501, 0.0], [-4.5, -9.002, 0.0], [2.003, -2.184, 39.938]], "species": ["Zr", "Zr", "Zr", "Si", "Si", "Si", "Si", "Si", "Si", "Si", "Si", "Zr", "Zr", "Zr", "Zr", "Zr", "Zr", "Zr", "Zr", "Zr", "Se", "Se", "Se", "Cd", "Se", "Se", "Se", "Cd", "Cd", "Cd", "Te", "Te", "Te", "Te", "Te", "Cd", "Cd", "Cd", "Cd", "Cd", "Se", "Se", "Se", "Se", "Se", "Cd", "Cd", "Cd", "Cd", "Cd", "Te", "Te", "Te", "Te", "Te", "Cd", "Cd", "Cd", "Cd", "Cd", "Se", "Se", "Se", "Se", "Se", "Cd", "Cd", "Cd", "Cd", "Cd", "Te", "Te", "Te", "Te", "Te", "Cd", "Cd", "Cd", "Cd", "Cd", "Se", "Se", "Se", "Se", "Se", "Cd", "Cd", "Cd", "Cd", "Cd", "Te", "Te", "Te", "Te", "Te", "Cd", "Cd", "Cd", "Cd", "Cd", "Se", "Se", "Se", "Se", "Se", "Se", "Se", "Zr", "Zr", "Zr", "Zr", "Zr", "Zr", "Zr", "Zr", "Si", "Si", "Si", "Si", "Si", "Si", "Zr", "Si", "Si", "Zr", "Zr", "Zr", "Zr", "Zr", "Zr", "Zr", "Zr", "Zr", "Zr", "Zr", "Si", "Si", "Si", "Si", "Si", "Si", "Si", "Si", "Zr", "Zr", "Zr", "Zr", "Zr", "Zr", "Zr", "Zr", "Zr", "Zr", "Zr", "Zr"], "cartesian_positions_angstrom": [[-4.278, -4.686, -17.548], [-6.519, 2.073, -17.548], [-2.025, -0.188, -17.524], [-6.512, -0.772, -17.49], [-10.427, -0.177, -17.463], [-11.036, -4.078, -17.439], [-8.21, -6.924, -17.441], [-4.297, -1.856, -17.438], [-7.136, -4.713, -17.411], [-4.251, -7.51, -17.412], [-9.352, 2.026, -17.416], [-8.776, -2.434, -17.38], [-6.141, -2.833, -15.655], [-6.112, -6.624, -15.622], [-2.494, -2.834, -15.615], [-8.436, 3.868, -15.604], [-4.626, 0.266, -15.6], [-9.264, -5.06, -15.589], [-8.304, 0.15, -15.584], [-11.402, -1.926, -15.578], [-6.55, 2.06, -14.771], [-4.419, -4.702, -14.716], [-2.022, -0.242, -14.664], [-8.603, -2.664, -13.887], [-6.275, -0.994, -13.806], [-11.311, -3.884, -13.77], [-10.26, 0.033, -13.759], [-7.704, -6.094, -13.063], [-2.179, -2.429, -11.522], [-11.432, -2.282, -11.501], [-8.572, 2.342, -11.045], [-4.773, -2.335, -10.926], [-5.061, -6.708, -10.951], [-8.781, -2.274, -10.921], [-4.85, 2.231, -10.934], [-4.445, -0.03, -9.326], [-0.04, -0.007, -9.289], [-8.879, 0.14, -9.307], [-8.989, -4.61, -9.254], [-4.528, -4.522, -9.187], [-11.275, -4.471, -7.783], [-11.189, -0.009, -7.831], [-6.784, -4.502, -7.721], [-6.699, -0.001, -7.76], [-2.254, -0.014, -7.765], [-6.75, 2.25, -6.324], [-11.251, -2.25, -6.324], [-6.75, -6.751, -6.324], [-6.75, -2.25, -6.324], [-2.25, -2.25, -6.324], [-4.5, 2.25, -4.631], [-9.0, -2.25, -4.631], [-4.5, -6.751, -4.631], [-4.5, -2.25, -4.631], [-9.0, 2.25, -4.631], [-9.0, -4.501, -2.94], [-9.0, 0.0, -2.94], [-4.5, -4.501, -2.94], [-4.5, 0.0, -2.94], [0.0, 0.0, -2.94], [-11.251, -4.501, -1.47], [-11.251, 0.0, -1.47], [-6.75, -4.501, -1.47], [-6.75, 0.0, -1.47], [-2.25, 0.0, -1.47], [-6.75, 2.25, 0.0], [-11.251, -2.25, 0.0], [-6.75, -6.751, 0.0], [-6.75, -2.25, 0.0], [-2.25, -2.25, 0.0], [-4.5, 2.25, 1.693], [-9.0, -2.25, 1.693], [-4.5, -6.751, 1.693], [-4.5, -2.25, 1.693], [-9.0, 2.25, 1.693], [-9.0, -4.501, 3.384], [-9.0, 0.0, 3.384], [-4.5, -4.501, 3.384], [-4.5, 0.0, 3.384], [0.0, 0.0, 3.384], [-11.251, -4.501, 4.854], [-11.251, 0.0, 4.854], [-6.75, -4.501, 4.854], [-6.75, 0.0, 4.854], [-2.25, 0.0, 4.854], [-6.75, 2.25, 6.324], [-11.251, -2.25, 6.324], [-6.75, -6.751, 6.324], [-6.75, -2.25, 6.324], [-2.25, -2.25, 6.324], [-4.435, 2.314, 8.127], [-9.036, -2.239, 7.938], [-4.48, -6.763, 8.079], [-4.53, -2.264, 8.115], [-8.983, 2.153, 8.095], [-3.861, 0.015, 9.634], [-4.831, -4.562, 9.828], [-13.055, -4.56, 9.666], [-8.879, -4.356, 9.82], [-9.44, -0.083, 9.791], [-1.66, 0.233, 11.298], [-10.972, -5.191, 11.343], [-2.671, -4.023, 11.316], [-8.362, -2.014, 11.47], [-6.679, -4.792, 12.225], [-4.765, -0.147, 12.286], [-8.982, 1.988, 12.421], [-2.57, -1.862, 13.214], [-13.052, -4.324, 13.286], [-9.353, -4.124, 13.278], [-7.225, -7.275, 13.298], [-6.4, -2.082, 13.314], [-9.553, -0.505, 13.338], [-6.449, 1.73, 13.337], [-4.11, -5.054, 13.346], [-5.078, -6.923, 15.063], [-4.483, -2.937, 15.075], [-9.052, -6.284, 15.084], [-7.36, -0.15, 15.108], [-1.706, -0.105, 15.134], [-11.234, -5.155, 15.131], [-11.284, -2.365, 15.158], [-2.308, -4.044, 15.155], [-8.475, -2.348, 15.162], [-4.529, -0.117, 15.156], [-6.766, -4.624, 15.137], [-9.02, 2.147, 15.206], [-13.089, -4.273, 16.961], [-6.314, -2.018, 16.965], [-9.455, -0.448, 16.973], [-7.211, -7.197, 16.954], [-6.42, 1.694, 16.959], [-4.212, -5.063, 16.948], [-2.63, -1.925, 16.976], [-9.356, -4.188, 16.978], [-11.246, -5.191, 18.81], [-4.499, -2.947, 18.806], [-7.34, -0.144, 18.809], [-5.104, -6.893, 18.808], [-2.304, -4.049, 18.806], [-9.044, -6.294, 18.806], [-1.701, -0.089, 18.808], [-8.442, -2.344, 18.805], [-4.525, -0.114, 18.806], [-11.275, -2.371, 18.799], [-9.024, 2.133, 18.812], [-6.774, -4.62, 18.815], [-13.082, -4.274, 20.652], [-6.337, -2.019, 20.65], [-9.456, -0.461, 20.638], [-7.211, -7.207, 20.658], [-6.435, 1.694, 20.65], [-4.182, -5.069, 20.656], [-2.616, -1.934, 20.638], [-9.365, -4.179, 20.652]]}}], "notes_on_the_results": {"why_null": "Values of interface_energy_J_per_m2 and interface_energy_with_no_reservoir_J_per_m2 that aren't known to be sound are left out.", "notes": ["in cell 1 the two interfaces together are rich in the semiconductor's anions, as the search could choose among a face's endings and add atoms; a real contact with fewer to draw on could have another barrier", "at electron barriers under 0.14 eV the Fermi level is inside r²SCAN's own conduction band, whose electrons may hold the barrier up", "the barrier is that of the arrangements found, and another search could give a different one", "the search could add or remove atoms at the chemical potentials given, as if from a reservoir", "along (001) this ordered alloy is a stack of pure planes, and the search tried only three of each face's four endings, so which parent compound's layer meets the contact, and a surplus of up to a plane, may come from that limit or from only a slight preference"]}, "run_times": ["structure search with the learned potential PET-MAD, 2 runs (155 to 184 atoms): 1,037 to 1,098 s each on 16 vCPUs (AMD EPYC, Intel Xeon).", "r²SCAN relaxation of a contact's cell in our DFT code (155 atoms): 116 s on 32 vCPUs (AMD EPYC).", "r²SCAN single point of a contact's cell in our DFT code (155 atoms): 149 s on 32 vCPUs (AMD EPYC).", "r²SCAN single point of the bulk semiconductor in our DFT code (4 atoms): 23 s on 16 vCPUs (Intel Xeon).", "r²SCAN single points of the bulk references in our DFT code, 3 runs (3 to 10 atoms): 4 to 6 s each on 8 vCPUs (AMD EPYC).", "r²SCAN single points of the bulk references in our DFT code, 4 runs (2 to 3 atoms): 4 to 6 s each on 16 vCPUs (AMD EPYC)."]}